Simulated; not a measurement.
{"material": "amorphous SiO₂/largely crystalline HfO₂ with an oxide layer of 75% Ac and 25% Y", "family": "dipole layers between amorphous silica and largely crystalline hafnia", "design": {"dopant": "Y", "codopant": "Ac", "share": 75}, "added_cations_1e14_per_cm2": {"Ac": 5.44, "Y": 1.81}, "method": "Learned potentials made this structure. NEP89 quenched the two films, and PET-MAD relaxed them, and then, with every mass set to 25 u, melted the middle of the stack at 5000 K, held it at 3200 K for 4.5 ps, cooled it to 1400 K in 9 ps and then to 100 K, and relaxed it. r²SCAN at 500 eV (PAW, Γ point, dipole correction) then relaxed it for up to 12 steps, towards 0.12 eV/Å. Atoms tagged 0 stayed where the potentials put them, and those tagged 2 moved as one body. The undoped stacks' and crystalline oxides' values were calculated beforehand in the DFT code, with the same PAW files. A threshold shift is the vacuum step of a blank, which is the same stack with a layer of HfO₂, less this stack's.", "check_against_measurements": "This method missed its check: for six elements, differences between mean shifts were 0.32 V off, where 0.25 was allowed and predicting no change gives 0.44. That supports a large change's direction, and not its size. The other quantities are unchecked. No measured shift was compared for Ac. Measured with Y alone, in other stacks: −0.14 V for 0.1 nm of its oxide, and −0.22 V for 0.7 nm (Zheng et al., IEEE Transactions on Electron Devices, 2022).", "limits": "There is no silicon channel, gate metal or fixed charge, and the layer was put at the interface by hand. The potentials have no explicit long-range electrostatics. PET-MAD's energies favour large dipoles more than r²SCAN's do, so it probably exaggerates differences between layers. The slab's free faces can set its gap. The melt's height is fixed by an assumed volume for each oxide, which the added thickness mostly repeats.", "note": "This is one small glass. Its step scatters from glass to glass by 0.6 to 1.2 V, depending on the layer, so only the mean of many is a prediction. A state's shares are as the DFT code divides it among the atoms, and another division would give other shares.", "zero_of_the_shifts": "The blank only adds HfO₂ to HfO₂, which should shift nothing, yet its vacuum step lies 0.26 ± 0.05 V from that of the stack with no layer, for an unknown cause. So the zero of these shifts is unsure by about that much, and those from the blank were mostly more negative than the measured ones.", "threshold_shift_of_all_cells_V": {"mean": -0.555, "standard_error": 0.07, "cells": 128, "mean_from_the_stack_with_no_layer": -0.291}, "r2SCAN": {"vacuum_step_hafnia_less_silica_eV": -1.15, "slab_gap_eV": 3.815, "highest_filled_state_shares": {"O": 0.93, "Si": 0.01, "Hf": 0.0, "Y": 0.01, "Ac": 0.05}, "lowest_empty_state_shares": {"O": 0.38, "Si": 0.0, "Hf": 0.62, "Y": 0.0, "Ac": 0.0}, "threshold_shift_V": -0.53, "largest_force_left_eV_per_angstrom": 0.236, "dopants": {"Ac": {"effective_coordination_number": 5.78, "oxygen_bond_angstrom": 2.548, "share_of_its_oxygens_on_Si": 0.33, "share_of_its_oxygens_on_Hf": 0.56}, "Y": {"effective_coordination_number": 4.71, "oxygen_bond_angstrom": 2.24, "share_of_its_oxygens_on_Si": 0.67, "share_of_its_oxygens_on_Hf": 0.0}}, "Si_O_Si_bridges": 43, "oxygens_on_one_Si": 10, "O_O_bonds": 0}, "structure_from_the_learned_potentials": {"cell_angstrom": [10.5, 10.5, 30.0], "elements": "O O Si O O Si O Si Si O O O Si O O O O O O O O O O Si O O O O O Si Si O Si Si O O O O Si O O O O Si Si O Si Si Si O O Si Si O Si O O O Si O O O Si O Si O O Si O O O Si O O Hf O O O Hf O Hf O O O O O O Hf O O Hf O O O O O Hf O Hf O Hf O Hf O Hf Hf O Hf Hf Hf O Hf O O Hf O O Hf O Hf O Hf O O O O O O O O Hf Hf O Hf O O O O Hf O Hf O O O O Y Ac O Y O O O O Ac O Ac Ac O O Ac O O Ac O", "tags": "10111001000001111011110001100110010111100010001010000010110100100001101012122121121112211211112112221122221222212121212211221221111211122221121211111111111111111111", "positions_angstrom": [[6.837, 7.044, 11.483], [4.267, 9.809, 8.93], [2.828, 1.412, 12.199], [8.227, 2.844, 18.703], [9.969, 3.006, 14.028], [1.011, 0.326, 6.883], [6.202, 9.382, 7.01], [7.5, 0.209, 12.19], [4.406, 6.244, 7.352], [1.91, 1.123, 5.782], [3.037, 5.492, 7.743], [6.726, 3.792, 5.322], [10.164, 8.204, 6.77], [1.084, 6.458, 10.178], [8.714, 1.006, 12.97], [5.669, 8.916, 15.445], [4.118, 2.055, 12.855], [7.624, 4.59, 7.74], [1.571, 2.425, 12.624], [6.504, 10.255, 13.368], [0.368, 2.076, 18.901], [2.833, 1.061, 10.546], [8.337, 10.475, 8.001], [10.288, 6.881, 9.312], [7.386, 8.302, 9.049], [2.063, 4.098, 9.542], [8.058, 9.427, 11.373], [5.408, 3.419, 7.604], [9.9, 5.67, 8.306], [2.25, 8.905, 12.157], [3.787, 6.266, 12.093], [10.489, 1.35, 7.589], [3.357, 1.663, 6.308], [2.367, 5.462, 10.341], [8.288, 2.269, 6.669], [2.333, 5.343, 11.989], [3.793, 6.244, 10.419], [7.909, 10.319, 15.681], [7.766, 7.984, 10.623], [9.252, 4.658, 5.818], [2.946, 2.609, 7.59], [0.332, 9.541, 6.157], [2.244, 9.092, 10.535], [2.288, 4.052, 7.918], [7.985, 3.82, 6.35], [8.599, 2.178, 9.304], [7.675, 2.646, 10.529], [4.647, 9.438, 7.389], [2.794, 10.255, 9.519], [0.233, 6.815, 6.136], [1.908, 10.267, 8.107], [6.268, 4.406, 8.593], [8.918, 1.454, 7.907], [4.84, 5.424, 5.986], [6.429, 10.311, 15.027], [10.433, 8.205, 8.385], [0.852, 8.332, 12.723], [6.577, 3.757, 10.043], [7.622, 9.087, 7.664], [9.255, 7.16, 10.543], [4.16, 0.255, 6.536], [5.475, 5.844, 8.56], [8.637, 2.637, 13.207], [4.175, 7.852, 7.142], [10.364, 5.351, 6.774], [8.543, 8.26, 6.611], [1.026, 4.237, 6.917], [1.092, 3.273, 13.972], [4.847, 5.465, 12.934], [4.233, 2.712, 5.392], [6.923, 1.35, 11.167], [5.255, 3.833, 6.008], [3.791, 7.655, 17.356], [6.571, 0.741, 24.617], [6.982, 2.534, 20.467], [6.574, 4.24, 24.627], [1.32, 0.739, 24.618], [7.614, 9.017, 18.619], [2.615, 9.481, 24.249], [0.13, 0.742, 21.114], [7.002, 5.878, 20.557], [9.341, 2.489, 22.858], [3.047, 0.94, 17.525], [2.551, 0.475, 20.359], [5.376, 0.818, 21.011], [9.012, 7.741, 24.67], [6.619, 5.987, 22.666], [4.453, 4.232, 18.916], [3.095, 2.869, 19.621], [6.616, 9.491, 22.66], [1.442, 6.187, 20.537], [7.796, 0.666, 20.281], [9.001, 6.763, 13.743], [5.424, 7.695, 20.988], [6.62, 2.497, 22.664], [0.107, 7.708, 21.015], [9.619, 4.22, 18.992], [1.368, 5.985, 22.666], [2.618, 2.485, 24.252], [6.572, 7.742, 24.619], [6.715, 9.435, 20.446], [0.297, 0.635, 16.383], [7.867, 9.487, 24.244], [4.088, 9.483, 22.858], [10.454, 0.739, 23.144], [7.868, 2.487, 24.248], [0.387, 6.253, 18.842], [7.868, 5.988, 24.251], [2.616, 5.982, 24.253], [10.453, 7.738, 23.145], [3.761, 7.735, 24.676], [4.202, 0.958, 19.312], [3.766, 4.233, 24.678], [7.969, 7.69, 20.65], [5.202, 7.735, 23.148], [2.519, 8.031, 20.294], [4.09, 5.985, 22.865], [1.38, 2.066, 17.069], [1.319, 7.734, 24.621], [10.456, 4.238, 23.148], [0.509, 4.235, 20.716], [1.108, 9.534, 20.556], [9.012, 0.735, 24.669], [9.339, 9.489, 22.852], [4.991, 9.543, 19.102], [3.76, 0.73, 24.671], [1.37, 2.495, 22.664], [5.647, 6.044, 18.908], [6.34, 5.515, 15.221], [0.363, 3.98, 17.319], [4.195, 7.584, 19.319], [5.207, 4.237, 23.152], [3.103, 5.692, 19.509], [1.417, 2.261, 20.569], [5.581, 2.45, 18.879], [4.092, 2.487, 22.864], [1.366, 9.486, 22.662], [9.015, 4.236, 24.672], [5.201, 0.735, 23.146], [8.18, 4.218, 20.809], [9.281, 7.722, 18.966], [1.323, 4.238, 24.626], [8.307, 5.814, 18.792], [9.34, 5.988, 22.862], [1.996, 2.707, 15.213], [0.21, 6.284, 12.619], [9.907, 8.923, 14.962], [8.644, 3.334, 11.674], [7.093, 5.67, 13.231], [7.295, 3.288, 13.809], [10.459, 9.4, 18.94], [3.882, 4.329, 17.022], [5.456, 1.01, 15.513], [3.364, 9.562, 15.886], [5.543, 4.247, 20.882], [6.678, 7.099, 16.781], [8.801, 0.602, 17.973], [9.161, 7.717, 16.903], [2.565, 10.359, 12.874], [1.799, 5.889, 16.631], [1.154, 4.902, 14.16], [1.531, 8.067, 15.61], [4.913, 3.263, 14.771], [3.401, 7.784, 12.588]]}, "structure_after_r2SCAN": {"cell_angstrom": [10.5, 10.5, 30.0], "elements": "O O Si O O Si O Si Si O O O Si O O O O O O O O O O Si O O O O O Si Si O Si Si O O O O Si O O O O Si Si O Si Si Si O O Si Si O Si O O O Si O O O Si O Si O O Si O O O Si O O Hf O O O Hf O Hf O O O O O O Hf O O Hf O O O O O Hf O Hf O Hf O Hf O Hf Hf O Hf Hf Hf O Hf O O Hf O O Hf O Hf O Hf O O O O O O O O Hf Hf O Hf O O O O Hf O Hf O O O O Y Ac O Y O O O O Ac O Ac Ac O O Ac O O Ac O", "tags": "10111001000001111011110001100110010111100010001010000010110100100001101012122121121112211211112112221122221222212121212211221221111211122221121211111111111111111111", "positions_angstrom": [[6.774, 6.723, 11.278], [4.267, 9.809, 8.93], [2.678, 1.381, 12.052], [7.547, 2.452, 18.365], [9.724, 2.593, 14.004], [1.011, 0.326, 6.883], [6.202, 9.382, 7.01], [7.174, 0.004, 12.039], [4.406, 6.244, 7.352], [1.91, 1.123, 5.782], [3.037, 5.492, 7.743], [6.726, 3.792, 5.322], [10.164, 8.204, 6.77], [1.102, 6.475, 10.132], [8.378, 0.688, 12.926], [4.995, 8.547, 14.938], [3.896, 2.182, 12.639], [7.624, 4.59, 7.74], [1.29, 2.209, 12.426], [5.973, 10.136, 13.031], [-0.315, 1.618, 18.57], [2.741, 1.051, 10.424], [8.337, 10.475, 8.001], [10.288, 6.881, 9.312], [7.386, 8.302, 9.049], [2.032, 4.076, 9.528], [7.825, 9.168, 11.436], [5.408, 3.419, 7.604], [9.9, 5.67, 8.306], [2.055, 8.92, 12.021], [3.674, 6.26, 12.099], [10.489, 1.35, 7.589], [3.357, 1.663, 6.308], [2.304, 5.426, 10.361], [8.288, 2.269, 6.669], [2.263, 5.264, 12.001], [3.73, 6.211, 10.437], [7.195, 9.92, 15.4], [7.696, 7.775, 10.571], [9.252, 4.658, 5.818], [2.946, 2.609, 7.59], [0.332, 9.541, 6.157], [2.236, 9.031, 10.42], [2.288, 4.052, 7.918], [7.985, 3.82, 6.35], [8.599, 2.178, 9.304], [7.562, 2.504, 10.48], [4.647, 9.438, 7.389], [2.783, 10.228, 9.48], [0.233, 6.815, 6.136], [1.908, 10.267, 8.107], [6.268, 4.406, 8.593], [8.918, 1.454, 7.907], [4.84, 5.424, 5.986], [5.749, 9.978, 14.669], [10.433, 8.205, 8.385], [0.58, 8.54, 12.489], [6.527, 3.683, 10.016], [7.622, 9.087, 7.664], [9.216, 7.113, 10.484], [4.16, 0.255, 6.536], [5.475, 5.844, 8.56], [8.371, 2.305, 13.209], [4.175, 7.852, 7.142], [10.364, 5.351, 6.774], [8.543, 8.26, 6.611], [1.026, 4.237, 6.917], [0.819, 2.9, 13.838], [4.752, 5.539, 12.964], [4.233, 2.712, 5.392], [6.792, 1.144, 10.93], [5.255, 3.833, 6.008], [3.097, 7.31, 17.016], [5.871, 0.326, 24.272], [6.315, 2.132, 20.121], [5.874, 3.825, 24.282], [0.62, 0.324, 24.272], [6.94, 8.627, 18.342], [1.915, 9.066, 23.903], [-0.548, 0.326, 20.78], [6.335, 5.501, 20.215], [8.641, 2.073, 22.513], [2.372, 0.41, 17.248], [1.89, 0.088, 20.064], [4.686, 0.398, 20.684], [8.312, 7.325, 24.324], [5.919, 5.572, 22.32], [3.802, 3.839, 18.642], [2.366, 2.46, 19.187], [5.916, 9.075, 22.315], [0.758, 5.786, 20.196], [7.115, 0.273, 19.982], [8.814, 6.503, 13.497], [4.723, 7.3, 20.665], [5.92, 2.082, 22.318], [-0.568, 7.306, 20.684], [8.949, 3.831, 18.621], [0.668, 5.57, 22.32], [1.918, 2.069, 23.906], [5.872, 7.327, 24.273], [6.019, 9.043, 20.123], [-0.277, 0.198, 16.048], [7.167, 9.072, 23.898], [3.388, 9.068, 22.513], [9.754, 0.323, 22.798], [7.168, 2.071, 23.902], [-0.299, 5.835, 18.526], [7.168, 5.572, 23.905], [1.916, 5.567, 23.908], [9.753, 7.322, 22.799], [3.061, 7.319, 24.33], [3.52, 0.54, 18.97], [3.066, 3.818, 24.332], [7.288, 7.295, 20.36], [4.502, 7.32, 22.802], [1.839, 7.616, 19.943], [3.39, 5.57, 22.519], [0.783, 1.618, 16.795], [0.619, 7.319, 24.275], [9.756, 3.823, 22.803], [-0.18, 3.822, 20.368], [0.462, 9.134, 20.222], [8.312, 0.32, 24.323], [8.639, 9.074, 22.507], [4.323, 9.137, 18.772], [3.06, 0.314, 24.326], [0.67, 2.079, 22.319], [4.976, 5.673, 18.596], [6.267, 5.135, 15.047], [-0.257, 3.541, 17.03], [3.522, 7.192, 18.967], [4.507, 3.822, 22.806], [2.407, 5.288, 19.15], [0.723, 1.848, 20.218], [4.897, 2.041, 18.563], [3.392, 2.072, 22.519], [0.666, 9.07, 22.316], [8.315, 3.821, 24.326], [4.501, 0.32, 22.8], [7.484, 3.82, 20.482], [8.628, 7.335, 18.653], [0.623, 3.822, 24.28], [7.642, 5.442, 18.476], [8.64, 5.572, 22.516], [1.653, 2.217, 15.056], [0.368, 6.339, 12.96], [9.257, 8.716, 14.618], [8.421, 3.104, 11.732], [7.02, 5.325, 13.036], [7.031, 2.902, 13.809], [9.826, 8.998, 18.623], [3.383, 4.026, 16.738], [4.744, 0.607, 15.222], [2.723, 9.184, 15.446], [4.845, 3.845, 20.563], [6.063, 6.853, 16.466], [8.158, 0.189, 17.659], [8.545, 7.471, 16.631], [2.524, 10.331, 12.733], [1.252, 5.465, 16.451], [0.933, 4.496, 14.074], [0.891, 7.353, 14.913], [4.678, 3.069, 14.706], [3.083, 7.724, 12.586]]}, "run_times": ["melt and quench of 2 cells with the learned potential PET-MAD, 64 runs (164 atoms): 2,298 to 8,428 s each on 4 vCPUs (AMD EPYC, Intel Xeon).", "r²SCAN relaxation, 128 runs (164 atoms): 363 to 3,059 s each on 16 vCPUs (AMD EPYC, Intel Xeon).", "HSE06 single point, 4 runs (164 atoms): 1,008 to 1,417 s each on 16 vCPUs (AMD EPYC, Intel Xeon)."]}